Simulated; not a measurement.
{"formula": "CoRh5Al6", "space_group": "Immm", "property": "relaxed structure and formation energy", "method": {"name": "r²SCAN", "program": "dft", "known_error": "On magnetic metals in our tests, it missed measured formation enthalpies by 0.08 eV per atom and volumes by 2% on average. Its competing phases and elements may have used any of our builds. Put on one zero, their energies agreed within 0.13 meV per atom in nine of ten, but about one magnetic run in fifty ended in another state."}, "notes": ["A learned potential took the relaxation's first steps, and DFT finished it. No distortion of lower symmetry was looked for, except any that an order of spins or orbitals brings, so the crystal may be unstable against one.", "The hull is built from a list of measured and predicted phases of these elements, in the same method. Most of those were relaxed by a learned potential and then loosely by DFT, which in a few left the potential's cell as it was.", "In our tests the cohesive energies of 22 transition metals missed by 0.4 eV per atom on average, and a compound carries its elements' errors in proportion.", "The states at the Fermi level are averaged over about 0.1 eV.", "A label such as Rh1 counts that element's sites, in the structure's order.", "The formation energy is relative to ferromagnetic fcc Co (lower in r²SCAN than its usual form), fcc Rh and fcc Al.", "Our list of phases has no other structure of this formula, so none was compared.", "r²SCAN puts the magnetic metals Cr, Fe and Co too low in energy beside many of their compounds, so one that has been made can seem unstable, most of all where that element is among its competing phases. In our tests, the formation energies of CoSb, Co₂P, Zr₂Co, HfCo₂, FeGe, FeSi and Cr₃Si lay about 0.1 to 0.2 eV per atom above measured ones, but those of Pt's alloys with Cr or Fe (CrPt₃, FePt, FePt₃ and Fe₃Pt) lay about as far below.", "r²SCAN can give a metal moments that are too large, or that the real one lacks, and can choose the wrong order."], "structure": {"cell": {"a": 4.185, "b": 5.922, "c": 12.565}, "sites": [["Co", "2a", 0, 0, 0], ["Rh", "2d", 0.5, 0, 0.5], ["Rh", "4i", 0, 0, 0.334], ["Rh", "4j", 0.5, 0, 0.1674], ["Al", "4h", 0, 0.257, 0.5], ["Al", "8l", 0, 0.2465, 0.1641]], "relaxed_in": "r²SCAN", "before_relaxation": {"source": "a calculated one from the Alexandria database", "space_group": "Immm", "cell": {"a": 4.215, "b": 5.958, "c": 12.652}, "sites": [["Co", "2a", 0, 0, 0], ["Rh", "2d", 0.5, 0, 0.5], ["Rh", "4i", 0, 0, 0.3335], ["Rh", "4j", 0.5, 0, 0.1665], ["Al", "4h", 0, 0.2571, 0.5], ["Al", "8l", 0, 0.2461, 0.1637]]}}, "values": {"formation_energy_eV_per_atom": -1.054, "energy_above_hull_meV_per_atom": 8, "cohesive_energy_eV_per_atom": 5.51, "band_gap_eV": 0.0, "states_at_fermi_level_per_eV_per_atom": 0.27, "unenhanced_sommerfeld_coefficient_mJ_per_K2_per_mol_of_atoms": 0.63, "density_g_per_cm3": 7.84, "volume_Å3_per_atom": 12.98, "magnetic_order": "antiferromagnetic", "kind_of_order_is_decided_in_this_method": true, "net_moment_μB_per_formula_unit": 0.0, "dimensions_of_bonding": 3, "is_polar": false, "nearest_neighbours_Å": {"Co–Al": 2.53, "Rh–Al": 2.55}, "neighbours": {"Co": "8 Al (4 at 2.53 and 4 at 2.54 Å) and 6 Rh (2 at 2.96 and 4 at 2.97 Å)", "Rh1": "8 Al (4 at 2.55 and 4 at 2.59 Å), 4 Rh at 2.95 Å and 2 Co at 2.96 Å", "Rh2": "8 Al (6 at 2.58 and 2 at 2.59 Å) and 6 Rh (2 at 2.95 and 4 at 2.96 Å)", "Rh3": "8 Al (6 at 2.55 and 2 at 2.60 Å), 4 Rh at 2.96 Å and 2 Co at 2.97 Å", "Al1": "2 Co at 2.54 Å, 6 Rh (2 at 2.55, 2 at 2.58 and 2 at 2.59 Å) and 5 Al (1 at 2.88 and 4 at 2.94 Å)", "Al2": "1 Co at 2.53 Å, 7 Rh at 2.55 to 2.60 Å and 6 Al at 2.92 to 3.01 Å"}, "lowest_mixture_of_other_formulas": [{"formula": "RhAl", "space_group": "Pm-3m", "share_of_atoms": 0.833, "formation_energy_eV_per_atom": -1.167, "structure_is_from": "the Materials Project"}, {"formula": "CoAl", "space_group": "Pm-3m", "share_of_atoms": 0.167, "formation_energy_eV_per_atom": -0.537, "structure_is_from": "the Materials Project"}], "energy_above_that_mixture_meV_per_atom": 8}, "notes_on_the_results": {"notes": ["The relaxed crystal is itself among the listed phases, one from Alexandria."]}, "run_times": {"relaxation_and_ground_state": ["The learned potential PET-OMat, first guess at the structure, which DFT may not use (12 atoms): 11 s on 4 vCPUs (AMD EPYC).", "r²SCAN single point, 5 runs (12 atoms): from 8 s (192 k-points, light settings) to 39 s (240 k-points, spin-polarised, light settings) on 4 vCPUs, summing to 1.8 min.", "r²SCAN single point, 8 runs (spin-polarised): from 8 s (12 atoms, 288 k-points, light settings) to 29 s (24 atoms, 288 k-points) on 16 vCPUs (AMD EPYC), summing to 2.2 min.", "r²SCAN relaxation, 2 runs (spin-polarised, 4 steps): 12 s (12 atoms, 243 k-points) and 26 s (24 atoms, 135 k-points) on 16 vCPUs (AMD EPYC).", "r²SCAN single point with band energies (24 atoms, 288 k-points, bands at 199 k-points, spin-polarised): 95 s on 16 vCPUs (AMD EPYC).", "Together these used 79 vCPU-minutes."]}}